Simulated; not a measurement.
{"formula": "Ba2InOsO6", "space_group": "Fm-3m", "property": "band gap and magnetic moments under pressure", "method": {"name": "r²SCAN, from cells of slightly less and more volume with the shape and atoms relaxed, at 0 K", "program": "dft", "known_error": "In our tests of r²SCAN on nine mostly stiff crystals without moments, the gap's dE/d ln V was on average 1.0 eV from the measured one and its dE/dP 7 meV per GPa, though a soft crystal's error per GPa can be many times that, and those tests say nothing of a magnet's slopes."}, "notes": ["The slopes leave out spin–orbit coupling, which can change them.", "The remaining notes are on the crystal's structure and ground state.", "The magnetic orders were compared without spin–orbit coupling, which is strong on Os, and can change which is lowest.", "r²SCAN can choose the wrong magnetic order, or give one to a crystal that really has none."], "caution": "Some of these results are doubtful; see the notes after them.", "values": {"gap_slope_with_pressure_meV_per_GPa": -6.3, "gap_slope_with_log_volume_eV": 1.01, "least_direct_gap_slope_with_log_volume_eV": 0.74, "log_moment_slope_with_log_volume": 0.12, "hydrostatic_bulk_modulus_GPa": 161}, "structure": {"cell": {"a": 8.237}, "sites": [["Ba", "8c", 0.25, 0.25, 0.25], ["In", "4a", 0, 0, 0], ["Os", "4b", 0.5, 0.5, 0.5], ["O", "24e", 0.2608, 0, 0]], "relaxed_in": "r²SCAN", "starting_structure": "a calculated one from the Materials Cloud three-dimensional crystals database, as copied in the data set Massive Atomic Diversity"}, "ground_state": {"method": "r²SCAN", "program": "dft", "energy_above_hull_meV_per_atom": 0, "band_gap_eV": 1.17, "band_gap_with_spin_orbit_eV": 1.17, "magnetic_order": "antiferromagnetic"}, "notes_on_the_results": {"notes": ["With 2% less and more volume (steps of 0.02 in ln V), and the shape and atoms relaxed, in the same magnetic order, the pressure changes by +3.37 and −3.06 GPa, which is a bulk modulus of 161 GPa.", "The r²SCAN gap changes by −21 meV when squeezed and by +20 meV when stretched, so dE/d ln V is 1.01 eV and dE/dP is −6.3 meV per GPa.", "The least direct gap changes by −16 meV when squeezed and by +13 meV when stretched, so its dE/d ln V is 0.74 eV and its dE/dP is −4.6 meV per GPa.", "The integral of the spin density's size, which is 0.30 μB per atom, changes by −0.25% when squeezed and by +0.24% when stretched, so d ln m/d ln V is 0.12.", "A slope of under 1 eV in the volume is within the method's error, so even its sign is unsure.", "The remaining notes are on the crystal's structure and ground state.", "Without a U, the gap in r²SCAN of a compound with moments on an open d shell can be several times too narrow."]}, "run_times": {"this_property": ["r²SCAN relaxation in a fixed cell, 5 runs (20 atoms, 150 k-points, spin-polarised): from 14 s (2 steps) to 25 s (3 steps) on 16 vCPUs (AMD EPYC), summing to 91 s.", "r²SCAN single point with band energies, 3 runs (20 atoms, 150 k-points, bands at 17 k-points, spin-polarised): 11 to 13 s each on 16 vCPUs (AMD EPYC), summing to 36 s.", "Together these used 34 vCPU-minutes."]}}